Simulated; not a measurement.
{"formula": "HfPdPt", "space_group": "P-3m1", "property": "electric field gradients and quadrupole couplings", "method": {"name": "r²SCAN", "program": "our DFT code", "known_error": "These runs use's own PAW data, which differ from the ground state's."}, "notes": ["The gradients are for atoms at rest. Vzz is the tensor's principal value of largest size. A coupling is the size of eQVzz/h, for the isotope's tabulated quadrupole moment Q (Stone, IAEA, INDC(NDS)-0833, 2021). A site's number counts its element's sites in the structure's order.", "Spin–orbit coupling is left out, which can move the gradients at and beside Hf and Pt. In our tests it moved some heavy elements' by next to nothing, and Bi's in Bi₂Se₃ by over half.", "We haven't compared a gradient at Pt with measurement, so the known error doesn't cover it.", "The remaining notes are on the crystal's structure and ground state.", "The crystal's structure is within 0.1 Å of space group P6_3/mmc."], "caution": "Some of these results are doubtful; see the notes after them.", "structure": {"cell": {"a": 4.633, "c": 5.503}, "sites": [["Hf", "2d", "1/3", "2/3", 0.2486], ["Pd", "1a", 0, 0, 0], ["Pd", "1b", 0, 0, 0.5], ["Pt", "2d", "1/3", "2/3", 0.749]], "relaxed_in": "r²SCAN", "starting_structure": "a calculated one from the Alexandria database"}, "values": {"sites": {"Hf": {"Vzz_1e21_V_per_m2": 17.6, "asymmetry": 0.0, "isotope": "177Hf", "quadrupole_coupling_size_MHz": 1432, "highest_NQR_line_MHz": 307}, "Pd1": {"Vzz_1e21_V_per_m2": -2.84, "asymmetry": 0.0, "isotope": "105Pd", "quadrupole_coupling_size_MHz": 45.3, "highest_NQR_line_MHz": 13.6}, "Pd2": {"Vzz_1e21_V_per_m2": -2.74, "asymmetry": 0.0, "isotope": "105Pd", "quadrupole_coupling_size_MHz": 43.8, "highest_NQR_line_MHz": 13.1}, "Pt": {"Vzz_1e21_V_per_m2": 23.7, "asymmetry": 0.0, "Vzz_axis": "along c (towards a neighbouring Hf)"}}}, "ground_state": {"method": "r²SCAN", "program": "our DFT code", "energy_above_hull_meV_per_atom": 69, "magnetic_order": "none"}, "notes_on_the_results": {"notes": ["By Löwdin's projections in our DFT code, Pt's d orbitals hold 8.94 electrons, and dxy + dx²−y² − (dxz + dyz)/2 − dz² is −0.01, with z along the axis of Vzz. These counts move charge from anions to cations, so they compare only between sites with like neighbours, and to about 0.03 electron. A positive imbalance makes Vzz more positive, but uneven p orbitals, which aren't counted, often outweigh it.", "The gradient at Pd1, Pd2 and Pt is what is left of large parts that cancel. In our repeats of gradients over 0.3 × 10²¹ V/m² that passed our other checks, our DFT code's and VASP's sizes differed by over a quarter at 3 of 36 sites of Pd.", "At Hf, Pd1 and Pd2, a coarser mesh of k-points may change the gradient by up to a quarter, or by 0.04 × 10²¹ V/m² where it is small."]}, "run_times": {"this_property": ["Our DFT code, r²SCAN single point with electric field gradients (6 atoms, 3,888 k-points): 2.4 min on 4 vCPUs (Intel Xeon).", "Our DFT code, r²SCAN single point with electric field gradients on a coarser k-mesh as a check (6 atoms, 2,304 k-points): 2.1 min on 4 vCPUs (Intel Xeon).", "Our DFT code, r²SCAN single point (6 atoms, 972 k-points): 20 s on 4 vCPUs (AMD EPYC).", "Together these used 19 vCPU-minutes."]}}